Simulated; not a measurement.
{"formula": "BaAgSF", "space_group": "P4/nmm", "property": "relaxed structure and formation energy", "method": {"name": "r²SCAN", "program": "dft", "known_error": "On compounds other than oxides and halides in our tests, it missed measured formation enthalpies by 0.06 eV per atom and volumes by 1.6% on average. Its competing phases and elements may have used any of our builds. Put on one zero, their energies agreed within 0.13 meV per atom in nine of ten, but about one magnetic run in fifty ended in another state."}, "notes": ["A learned potential took the relaxation's first steps, and DFT finished it. No distortion of lower symmetry was looked for, except any that an order of spins or orbitals brings, so the crystal may be unstable against one.", "The hull is built from a list of measured and predicted phases of these elements, in the same method. Most of those were relaxed by a learned potential and then loosely by DFT, which in a few left the potential's cell as it was.", "In our tests the cohesive energies of 22 transition metals missed by 0.4 eV per atom on average, and a compound carries its elements' errors in proportion.", "Our list of phases has no other structure of this formula, so none was compared.", "r²SCAN puts Cu's and Ag's filled d levels too high, so such a compound's gap is typically 0.6 to 1.1 eV too narrow, and can close."], "values": {"formation_energy_eV_per_atom": -2.274, "energy_above_hull_meV_per_atom": 0, "cohesive_energy_eV_per_atom": 4.46, "band_gap_eV": 1.9, "gap_is_direct": true, "least_direct_gap_eV": 1.9, "density_g_per_cm3": 5.83, "volume_Å3_per_atom": 21.1, "magnetic_order": "none", "dimensions_of_bonding": 3, "is_polar": false, "nearest_neighbours_Å": {"Ba–F": 2.63, "Ag–S": 2.69}, "neighbours": {"Ag": "4 S at 2.69 Å and 4 Ag at 3.00 Å [AgS₄ tetrahedron, angles 104 to 112°]", "Ba": "4 F at 2.63 Å and 4 S at 3.35 Å", "S": "4 Ag at 2.69 Å and 4 Ba at 3.35 Å", "F": "4 Ba at 2.63 Å"}, "shortest_distances_of_other_pairs_Å": {"Ag–Ba": 3.78}, "lowest_mixture_of_other_formulas": [{"formula": "BaAg2S2", "space_group": "R-3", "share_of_atoms": 0.625, "formation_energy_eV_per_atom": -1.079, "structure_is_from": "our own calculations"}, {"formula": "BaF2", "space_group": "Fm-3m", "share_of_atoms": 0.375, "formation_energy_eV_per_atom": -4.183, "structure_is_from": "the Materials Project"}], "energy_above_that_mixture_meV_per_atom": -31}, "structure": {"origin_choice": 2, "cell": {"a": 4.245, "c": 9.37}, "sites": [["Ag", "2a", 0.75, 0.25, 0], ["Ba", "2c", 0.25, 0.25, 0.3339], ["S", "2c", 0.25, 0.25, 0.8239], ["F", "2b", 0.75, 0.25, 0.5]], "relaxed_in": "r²SCAN", "before_relaxation": {"source": "a calculated one from the Materials Project", "space_group": "P4/nmm", "origin_choice": 2, "cell": {"a": 4.304, "c": 9.42}, "sites": [["Ag", "2a", 0.75, 0.25, 0], ["Ba", "2c", 0.25, 0.25, 0.3328], ["S", "2c", 0.25, 0.25, 0.8244], ["F", "2b", 0.75, 0.25, 0.5]]}}, "notes_on_the_results": {"notes": ["Through its 4 S, Ag shares edges with 4 Ag and 4 Ba, and corners with 4 Ag (Ag–S–Ag 104°) and 8 Ba. Through its 4 S and 4 F, Ba shares faces with 4 Ba, edges with 4 Ag and 4 Ba, and corners with 8 Ag and 4 Ba.", "The formation energy is relative to fcc Ag, bcc Ba, orthorhombic S₈ and F₂ molecules.", "The BaAg₂S₂ in the mixture lies 27 meV per atom below a measured form, which is in space group P-3m1 (COD 1509711).", "The relaxed crystal is itself among the listed phases, one from the Materials Project, and the Materials Project or the COD lists a sample in its space group.", "No moments survive from a start with parallel spins.", "The band gap is direct, at Γ."]}, "run_times": {"relaxation_and_ground_state": ["r²SCAN single point, 2 runs (8 atoms): 8 s (216 k-points) and 14 s (64 k-points, spin-polarised) on 4 vCPUs (AMD EPYC).", "r²SCAN relaxation (8 atoms, 64 k-points, 4 steps): 16 s on 4 vCPUs (AMD EPYC).", "r²SCAN single point with band energies, 2 runs (8 atoms, 64 k-points): 5 s (bands at 3 k-points) and 12 s (bands at 58 k-points) on 4 vCPUs (AMD EPYC).", "Together these used 3.7 vCPU-minutes."]}}